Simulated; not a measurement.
{"formula": "Ra2NiTaO6", "space_group": "Fm-3m", "property": "relaxed structure and formation energy", "method": {"name": "r²SCAN+U (U = 2.4 eV on Ni)", "program": "dft", "known_error": "On oxides and halides with a U in our tests, it missed measured formation enthalpies by 0.03 eV per atom and volumes by 1% on average."}, "notes": ["DFT took every step of the relaxation. No distortion of lower symmetry was looked for, except any that an order of spins or orbitals brings, so the crystal may be unstable against one.", "The values with spin–orbit coupling rest on a further run, with no atom moved and the spins started along c. All the others leave it out.", "The hull is built from a list of measured and predicted phases of these elements, in the same method. Most of those were relaxed by a learned potential and then loosely by DFT, which in a few left the potential's cell as it was.", "The energies of the metals with a U, and of O₂, F₂ and Cl₂, each have a shift that is fitted to measured formation enthalpies.", "The states at the Fermi level are averaged over about 0.1 eV.", "The formation energy is relative to bcc Ra, Ni's fitted energy, bcc Ta and O₂'s fitted energy.", "Our list of phases has no other structure of this formula, so none was compared.", "Nearly all the compounds of Ra from which the hull is built are copies of like elements' compounds, so a missing competing phase is likelier than usual.", "Radium has no stable isotope, so this crystal is radioactive.", "r²SCAN+U can choose the wrong magnetic order, or give one to a crystal that really has none."], "caution": "Some of these results are doubtful; see the notes after them.", "values": {"formation_energy_eV_per_atom": -2.645, "energy_above_hull_meV_per_atom": 90, "band_gap_eV": 0.0, "states_at_fermi_level_per_eV_per_atom": 0.37, "unenhanced_sommerfeld_coefficient_mJ_per_K2_per_mol_of_atoms": 0.87, "density_g_per_cm3": 9.44, "volume_Å3_per_atom": 13.85, "magnetic_order": "ferromagnetic", "kind_of_order_is_decided_in_this_method": true, "net_moment_μB_per_formula_unit": 1.0, "formation_energy_with_spin_orbit_eV_per_atom": -2.644, "band_gap_with_spin_orbit_eV": 0.0, "states_at_fermi_level_with_spin_orbit_per_eV_per_atom": 0.37, "dimensions_of_bonding": 3, "is_polar": false, "nearest_neighbours_Å": {"Ta–O": 2.0, "Ni–O": 2.11, "Ra–O": 2.9}, "neighbours": {"Ra": "12 O at 2.90 Å [RaO₁₂ cuboctahedron]", "Ni": "6 O at 2.11 Å [NiO₆ octahedron]", "Ta": "6 O at 2.00 Å [TaO₆ octahedron]", "O": "1 Ta at 2.00 Å, 1 Ni at 2.11 Å (Ta–O–Ni 180°) and 4 Ra at 2.90 Å"}, "shortest_distances_of_other_pairs_Å": {"Ra–Ni": 3.56, "Ra–Ta": 3.56}, "lowest_mixture_of_other_formulas": [{"formula": "Ra3NiTa2O9", "space_group": "P-3m1", "share_of_atoms": 0.75, "formation_energy_eV_per_atom": -3.041, "structure_is_by_analogy": true}, {"formula": "RaNiO3", "space_group": "P6_3/mmc", "share_of_atoms": 0.25, "formation_energy_eV_per_atom": -1.816, "structure_is_by_analogy": true}], "energy_above_that_mixture_meV_per_atom": 90}, "structure": {"cell": {"a": 8.214}, "sites": [["Ra", "8c", 0.25, 0.25, 0.25], ["Ni", "4a", 0, 0, 0], ["Ta", "4b", 0.5, 0.5, 0.5], ["O", "24e", 0.2564, 0, 0]], "relaxed_in": "r²SCAN+U (U = 2.4 eV on Ni)", "before_relaxation": {"source": "a guess, made by putting other elements into a known structure and scaling its cell", "space_group": "Fm-3m", "cell": {"a": 8.207}, "sites": [["Ra", "8c", 0.25, 0.25, 0.25], ["Ni", "4a", 0, 0, 0], ["Ta", "4b", 0.5, 0.5, 0.5], ["O", "24e", 0.2509, 0, 0]]}}, "notes_on_the_results": {"notes": ["Through its 12 O, Ra shares faces with 6 Ra, 4 Ni and 4 Ta, and corners with 12 Ra. Through its 6 O, Ni shares faces with 8 Ra, and corners with 6 Ta. Through its 6 O, Ta shares faces with 8 Ra, and corners with 6 Ni.", "Occupations of the d shells' natural orbitals, out of 1 for each spin, with U = 2.4 eV on Ni: Ni, majority 1.00 × 3, 0.94 × 2 and minority 1.00 × 3, 0.16 × 2.", "The electrons with a U may settle in several states, and this is the lowest that a search found in this cell.", "The crystal comes out as a metal with its U, which suits insulators: a U favours moments, and an order of charges or orbitals that would open a gap can be missed."]}, "run_times": {"relaxation_and_ground_state": ["r²SCAN+U single point, 16 runs: from 6 s (10 atoms, 6×6×6 k-mesh, light settings) to 62 s (20 atoms, 108 k-points, spin-polarised, light settings) on 4 vCPUs (Intel Xeon), summing to 7.2 min.", "r²SCAN+U single point, 2 runs (spin-polarised): 54 s (40 atoms, 64 k-points, light settings) and 76 s (20 atoms, 432 k-points) on 16 vCPUs (Intel Xeon).", "r²SCAN+U search for the lowest filling of the orbitals, 2 runs (10 atoms, 16 k-points, spin-polarised, light settings): 9 to 19 s each on 4 vCPUs (Intel Xeon).", "r²SCAN+U relaxation, 3 runs (10 atoms, spin-polarised): from 32 s (7×7×7 k-mesh, 6 steps) to 76 s (7×7×7 k-mesh, 8 steps) on 16 vCPUs (Intel Xeon), summing to 2.9 min.", "r²SCAN+U single point with band energies (10 atoms, 864 k-points, bands at 72 k-points, spin-polarised): 16 s on 16 vCPUs (Intel Xeon).", "r²SCAN+U single point with band energies (10 atoms, 864 k-points, bands at 2 k-points, spin-polarised): 42 s on 4 vCPUs (Intel Xeon).", "r²SCAN+U single point with density of states (10 atoms, 5×5×5 k-mesh, 10×10×10 k-mesh for the density of states, spin-polarised): 23 s on 4 vCPUs (Intel Xeon).", "r²SCAN+U+SOC single point with density of states (10 atoms, 5×5×5 k-mesh, 10×10×10 k-mesh for the density of states): 70 s on 16 vCPUs (Intel Xeon).", "Together these used 2.3 vCPU-hours."]}}